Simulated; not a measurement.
{"material": "amorphous SiO₂/largely crystalline HfO₂ with an oxide layer of 75% Ac and 25% Lu", "family": "dipole layers between amorphous silica and largely crystalline hafnia", "design": {"dopant": "Ac", "codopant": "Lu", "share": 25}, "added_cations_1e14_per_cm2": {"Ac": 5.44, "Lu": 1.81}, "method": "Learned potentials made this structure. NEP89 quenched the two films, and PET-MAD relaxed them, and then, with every mass set to 25 u, melted the middle of the stack at 5000 K, held it at 3200 K for 4.5 ps, cooled it to 1400 K in 9 ps and then to 100 K, and relaxed it. r²SCAN at 500 eV (PAW, Γ point, dipole correction) then relaxed it for up to 12 steps, towards 0.12 eV/Å. Atoms tagged 0 stayed where the potentials put them, and those tagged 2 moved as one body. The undoped stacks' and crystalline oxides' values were calculated beforehand in the DFT code, with the same PAW files. A threshold shift is the vacuum step of a blank, which is the same stack with a layer of HfO₂, less this stack's.", "check_against_measurements": "This method missed its check: for six elements, differences between mean shifts were 0.32 V off, where 0.25 was allowed and predicting no change gives 0.44. That supports a large change's direction, and not its size. The other quantities are unchecked. No measured shift was compared for Ac. No measured shift was compared for Lu.", "limits": "There is no silicon channel, gate metal or fixed charge, and the layer was put at the interface by hand. The potentials have no explicit long-range electrostatics. PET-MAD's energies favour large dipoles more than r²SCAN's do, so it probably exaggerates differences between layers. The slab's free faces can set its gap. The melt's height is fixed by an assumed volume for each oxide, which the added thickness mostly repeats.", "note": "This is one small glass. Its step scatters from glass to glass by 0.6 to 1.2 V, depending on the layer, so only the mean of many is a prediction. A state's shares are as the DFT code divides it among the atoms, and another division would give other shares.", "zero_of_the_shifts": "The blank only adds HfO₂ to HfO₂, which should shift nothing, yet its vacuum step lies 0.26 ± 0.05 V from that of the stack with no layer, for an unknown cause. So the zero of these shifts is unsure by about that much, and those from the blank were mostly more negative than the measured ones.", "threshold_shift_of_all_cells_V": {"mean": -0.499, "standard_error": 0.071, "cells": 128, "mean_from_the_stack_with_no_layer": -0.234}, "r2SCAN": {"vacuum_step_hafnia_less_silica_eV": -0.938, "slab_gap_eV": 4.013, "highest_filled_state_shares": {"O": 0.84, "Si": 0.02, "Hf": 0.0, "Lu": 0.12, "Ac": 0.02}, "lowest_empty_state_shares": {"O": 0.4, "Si": 0.0, "Hf": 0.6, "Lu": 0.0, "Ac": 0.0}, "threshold_shift_V": -1.065, "largest_force_left_eV_per_angstrom": 0.122, "dopants": {"Ac": {"effective_coordination_number": 5.93, "oxygen_bond_angstrom": 2.556, "share_of_its_oxygens_on_Si": 0.64, "share_of_its_oxygens_on_Hf": 0.39}, "Lu": {"effective_coordination_number": 4.88, "oxygen_bond_angstrom": 2.154, "share_of_its_oxygens_on_Si": 0.7, "share_of_its_oxygens_on_Hf": 0.2}}, "Si_O_Si_bridges": 40, "oxygens_on_one_Si": 16, "O_O_bonds": 0}, "structure_from_the_learned_potentials": {"cell_angstrom": [10.5, 10.5, 30.0], "elements": "O O Si O Si Si Si O O O O Si O O O O O O O Si O Si O Si O Si Si O O Si O Si O O O O O Si O O Si O Si Si O O Si O O O O Si Si O O O Si O Si O O O O O O O O Si O Si Si O Hf O O Hf O Hf O O Hf O Hf O O O O O Hf Hf O O Hf O O O O Hf O O Hf O O O O O O O Hf Hf O O O O Hf O Hf O Hf Hf O O Hf Hf Hf O O Hf O O Hf O Hf O O O O Hf O Hf O O O O O Lu Lu O Ac O O O Ac O O Ac O O O Ac Ac Ac O O", "tags": "01110001101101101001010101101101101111000100010111111011000110001001110122111111122221211221121121211211112212212122222112221121222221112211212111111111111111111111", "positions_angstrom": [[1.367, 3.552, 9.125], [1.088, 5.01, 11.432], [7.009, 4.63, 9.618], [4.346, 3.864, 12.845], [2.68, 0.043, 7.33], [1.785, 3.06, 7.628], [7.221, 2.867, 6.013], [4.566, 6.433, 12.337], [9.273, 9.663, 11.044], [1.906, 1.447, 7.561], [7.109, 8.942, 11.848], [3.971, 7.992, 12.344], [5.672, 4.278, 8.717], [0.408, 1.651, 13.29], [2.545, 7.965, 13.112], [3.459, 10.0, 8.676], [5.094, 2.199, 14.744], [0.466, 3.497, 6.703], [2.461, 7.602, 8.655], [1.719, 1.463, 12.371], [6.526, 1.433, 5.612], [2.217, 7.165, 14.491], [8.234, 2.994, 7.366], [7.668, 9.863, 10.674], [9.153, 5.465, 6.636], [4.65, 4.944, 11.641], [6.735, 10.11, 16.712], [6.089, 9.77, 6.846], [9.83, 1.479, 10.417], [8.429, 2.174, 11.03], [8.081, 5.749, 8.954], [0.084, 10.452, 10.472], [3.024, 1.439, 13.41], [5.876, 3.805, 6.226], [1.416, 0.2, 11.37], [10.162, 7.043, 12.034], [6.17, 4.998, 11.016], [1.995, 4.019, 10.566], [10.291, 7.312, 7.949], [7.688, 7.738, 7.424], [4.943, 3.433, 7.537], [0.464, 9.519, 13.787], [8.811, 6.591, 7.756], [9.366, 3.856, 6.483], [3.839, 0.305, 6.182], [3.807, 8.454, 10.813], [5.399, 0.698, 6.578], [3.499, 4.686, 10.509], [9.645, 4.721, 13.199], [2.119, 2.668, 11.418], [4.924, 8.828, 13.313], [0.263, 5.729, 12.642], [8.538, 3.762, 13.843], [5.242, 8.067, 8.636], [7.955, 3.38, 10.072], [2.839, 3.458, 15.182], [3.756, 8.474, 9.207], [8.5, 3.417, 5.094], [6.584, 8.789, 8.013], [7.33, 0.937, 11.049], [1.152, 6.014, 14.031], [1.533, 9.385, 7.033], [3.312, 3.668, 7.326], [7.314, 9.8, 9.062], [8.27, 2.664, 12.593], [0.505, 9.265, 9.426], [5.182, 1.82, 7.769], [10.301, 0.416, 14.234], [0.401, 0.718, 15.71], [3.811, 2.839, 14.039], [1.046, 8.33, 8.212], [8.741, 0.151, 13.917], [8.428, 9.596, 23.372], [4.93, 0.532, 24.899], [4.855, 6.755, 20.942], [1.305, 10.497, 19.434], [10.265, 9.15, 19.145], [4.944, 5.298, 19.41], [8.543, 9.28, 21.193], [3.146, 9.425, 19.253], [10.112, 2.592, 20.78], [10.175, 5.464, 23.09], [1.423, 4.345, 23.376], [3.178, 0.208, 23.087], [3.176, 5.456, 23.081], [10.15, 6.492, 19.162], [10.178, 0.214, 23.079], [6.721, 3.846, 19.187], [1.413, 5.324, 19.465], [6.678, 6.932, 24.472], [1.426, 0.53, 24.9], [6.677, 6.382, 19.259], [5.064, 10.359, 19.449], [1.423, 2.973, 24.85], [10.046, 1.228, 19.048], [8.489, 5.189, 17.373], [4.923, 2.974, 24.854], [8.407, 5.254, 19.459], [3.175, 2.93, 22.894], [7.167, 4.531, 14.3], [6.689, 2.567, 20.725], [8.425, 5.784, 24.906], [1.522, 1.559, 20.702], [3.175, 6.454, 19.057], [1.633, 8.016, 15.759], [3.08, 3.907, 19.119], [10.176, 8.187, 22.893], [6.677, 8.185, 22.889], [6.671, 7.736, 20.857], [10.177, 6.934, 24.478], [4.927, 5.783, 24.895], [4.85, 9.294, 21.245], [10.178, 2.938, 22.892], [8.412, 3.987, 21.177], [3.178, 6.929, 24.469], [3.177, 8.182, 22.885], [10.178, 1.681, 24.474], [6.679, 0.213, 23.082], [6.678, 1.679, 24.477], [3.146, 2.83, 20.814], [8.426, 1.463, 20.995], [8.428, 0.531, 24.9], [1.427, 9.596, 23.371], [3.177, 1.679, 24.478], [10.182, 7.878, 20.79], [4.923, 4.048, 21.152], [8.426, 8.226, 24.845], [3.168, 7.94, 20.738], [4.926, 8.224, 24.843], [8.429, 2.972, 24.848], [4.926, 4.341, 23.375], [6.678, 5.46, 23.084], [8.427, 4.348, 23.377], [6.651, 9.137, 19.488], [4.691, 1.538, 20.553], [8.463, 6.719, 21.003], [1.429, 8.224, 24.844], [4.928, 9.595, 23.371], [1.404, 9.321, 21.211], [8.414, 10.405, 19.462], [1.429, 5.783, 24.901], [9.04, 3.054, 15.222], [6.672, 2.934, 22.897], [5.062, 4.986, 17.311], [8.524, 7.387, 14.716], [9.216, 8.528, 13.052], [3.132, 5.075, 16.554], [6.76, 1.153, 19.166], [6.779, 3.361, 16.592], [7.069, 1.052, 16.055], [6.418, 9.104, 15.46], [2.05, 0.906, 17.774], [6.425, 0.4, 13.683], [10.189, 3.886, 19.248], [3.604, 6.522, 15.087], [2.693, 10.246, 15.925], [8.089, 9.652, 17.508], [1.182, 5.124, 17.342], [1.45, 6.791, 20.933], [0.214, 2.766, 16.991], [9.779, 7.165, 16.733], [6.2, 6.901, 14.54], [5.2, 10.228, 17.396], [1.422, 4.092, 21.21]]}, "structure_after_r2SCAN": {"cell_angstrom": [10.5, 10.5, 30.0], "elements": "O O Si O Si Si Si O O O O Si O O O O O O O Si O Si O Si O Si Si O O Si O Si O O O O O Si O O Si O Si Si O O Si O O O O Si Si O O O Si O Si O O O O O O O O Si O Si Si O Hf O O Hf O Hf O O Hf O Hf O O O O O Hf Hf O O Hf O O O O Hf O O Hf O O O O O O O Hf Hf O O O O Hf O Hf O Hf Hf O O Hf Hf Hf O O Hf O O Hf O Hf O O O O Hf O Hf O O O O O Lu Lu O Ac O O O Ac O O Ac O O O Ac Ac Ac O O", "tags": "01110001101101101001010101101101101111000100010111111011000110001001110122111111122221211221121121211211112212212122222112221121222221112211212111111111111111111111", "positions_angstrom": [[1.367, 3.552, 9.125], [1.036, 5.277, 11.198], [7.004, 4.639, 9.625], [4.306, 3.904, 12.83], [2.68, 0.043, 7.33], [1.785, 3.06, 7.628], [7.221, 2.867, 6.013], [4.674, 6.504, 12.32], [9.208, 9.63, 11.018], [1.906, 1.447, 7.561], [6.945, 8.936, 11.759], [3.866, 7.98, 12.318], [5.672, 4.278, 8.717], [0.338, 1.464, 13.227], [2.36, 7.629, 12.775], [3.459, 10.0, 8.676], [4.969, 2.158, 14.682], [0.466, 3.497, 6.703], [2.461, 7.602, 8.655], [1.631, 1.498, 12.286], [6.526, 1.433, 5.612], [2.047, 6.968, 14.222], [8.234, 2.994, 7.366], [7.622, 9.844, 10.644], [9.153, 5.465, 6.636], [4.644, 4.996, 11.642], [6.739, 9.803, 16.298], [6.089, 9.77, 6.846], [9.749, 1.425, 10.316], [8.36, 2.112, 10.926], [8.081, 5.749, 8.954], [0.022, 10.425, 10.455], [3.006, 1.429, 13.214], [5.876, 3.805, 6.226], [1.413, 0.29, 11.215], [9.646, 6.868, 11.83], [6.158, 4.982, 11.006], [1.938, 4.136, 10.55], [10.291, 7.312, 7.949], [7.688, 7.738, 7.424], [4.943, 3.433, 7.537], [0.278, 9.243, 13.479], [8.811, 6.591, 7.756], [9.366, 3.856, 6.483], [3.839, 0.305, 6.182], [3.843, 8.484, 10.791], [5.399, 0.698, 6.578], [3.479, 4.721, 10.522], [9.645, 4.406, 12.822], [1.861, 2.881, 11.541], [4.42, 9.035, 13.377], [0.015, 5.694, 12.406], [8.53, 3.604, 13.648], [5.242, 8.067, 8.636], [7.939, 3.374, 10.026], [2.648, 3.34, 15.029], [3.756, 8.474, 9.207], [8.5, 3.417, 5.094], [6.584, 8.789, 8.013], [7.226, 0.915, 10.909], [0.797, 5.985, 13.863], [1.533, 9.385, 7.033], [3.312, 3.668, 7.326], [7.314, 9.8, 9.062], [8.155, 2.467, 12.499], [0.505, 9.265, 9.426], [5.182, 1.82, 7.769], [10.223, 0.141, 14.055], [0.397, 0.353, 15.514], [3.717, 2.804, 13.936], [1.046, 8.33, 8.212], [8.642, 0.001, 13.783], [8.396, 9.282, 22.959], [4.898, 0.218, 24.486], [4.821, 6.484, 20.557], [1.302, 10.259, 19.013], [10.248, 8.886, 18.728], [4.943, 5.069, 19.041], [8.526, 9.019, 20.787], [3.129, 9.132, 18.846], [10.081, 2.303, 20.363], [10.143, 5.15, 22.677], [1.391, 4.031, 22.963], [3.146, -0.106, 22.674], [3.144, 5.141, 22.668], [10.118, 6.229, 18.862], [10.146, -0.101, 22.666], [6.643, 3.617, 18.842], [1.356, 5.072, 19.114], [6.646, 6.617, 24.059], [1.394, 0.216, 24.487], [6.654, 6.154, 18.897], [5.031, 10.077, 19.028], [1.391, 2.658, 24.437], [10.04, 0.962, 18.668], [8.42, 5.012, 17.094], [4.89, 2.66, 24.441], [8.389, 5.016, 19.098], [3.143, 2.616, 22.481], [7.159, 4.356, 14.095], [6.64, 2.276, 20.317], [8.393, 5.47, 24.493], [1.504, 1.286, 20.32], [3.152, 6.201, 18.646], [1.655, 7.901, 15.498], [3.081, 3.665, 18.684], [10.144, 7.873, 22.48], [6.644, 7.871, 22.476], [6.646, 7.484, 20.454], [10.145, 6.62, 24.065], [4.895, 5.468, 24.482], [4.825, 9.015, 20.834], [10.146, 2.623, 22.479], [8.382, 3.689, 20.786], [3.146, 6.615, 24.056], [3.145, 7.867, 22.472], [10.146, 1.366, 24.061], [6.646, -0.102, 22.669], [6.646, 1.364, 24.064], [3.121, 2.561, 20.377], [8.378, 1.182, 20.573], [8.396, 0.216, 24.487], [1.395, 9.281, 22.958], [3.145, 1.364, 24.065], [10.16, 7.635, 20.39], [4.872, 3.771, 20.769], [8.394, 7.912, 24.432], [3.138, 7.667, 20.317], [4.894, 7.909, 24.43], [8.397, 2.658, 24.434], [4.894, 4.027, 22.962], [6.646, 5.146, 22.671], [8.395, 4.033, 22.964], [6.638, 8.901, 19.109], [4.663, 1.267, 20.127], [8.428, 6.472, 20.649], [1.397, 7.91, 24.431], [4.896, 9.281, 22.958], [1.378, 9.05, 20.805], [8.401, 10.142, 19.041], [1.397, 5.469, 24.488], [9.061, 2.91, 15.011], [6.64, 2.619, 22.483], [5.133, 4.964, 16.9], [8.432, 7.038, 14.592], [8.864, 8.363, 13.005], [3.093, 4.964, 16.386], [6.725, 0.905, 18.723], [6.818, 3.097, 16.367], [6.951, 0.807, 15.772], [6.503, 8.89, 14.983], [2.16, 0.728, 17.494], [6.271, 0.379, 13.424], [10.184, 3.63, 18.875], [3.404, 6.233, 14.759], [2.842, 10.026, 15.544], [8.069, 9.345, 17.12], [1.114, 5.006, 17.041], [1.438, 6.528, 20.562], [0.378, 2.546, 16.584], [9.866, 6.992, 16.438], [6.117, 6.506, 14.732], [5.199, 9.786, 16.997], [1.414, 3.807, 20.816]]}, "run_times": ["melt and quench of 2 cells with the learned potential PET-MAD, 64 runs (164 atoms): 3,224 to 7,169 s each on 4 vCPUs (AMD EPYC, Intel Xeon).", "r²SCAN relaxation, 128 runs (164 atoms): 343 to 2,541 s each on 16 vCPUs (AMD EPYC, Intel Xeon).", "HSE06 single point, 4 runs (164 atoms): 760 to 2,092 s each on 16 vCPUs (AMD EPYC, Intel Xeon)."]}